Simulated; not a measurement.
{"formula": "CdZnSe2", "space_group": "Cm", "property": "Seebeck coefficient against doping and temperature", "of": {"carriers": "electrons"}, "method": {"name": "Boltzmann equation at a constant relaxation time, on HSE06's bands with spin–orbit coupling, as our own script fitted them to its levels and r²SCAN's", "program": "The DFT code and BoltzTraP2 26.3.1"}, "notes": ["BoltzTraP2 interpolated the bands from 269 k-points that symmetry leaves distinct, and misses further points near the edges by about 1 meV.", "Each mass is that of one parabolic band with as many electrons and the same conductivity or Seebeck coefficient.", "The values without an axis are for grains of all orientations side by side. In so low a symmetry the axes are the conductivity's principal ones, which are found anew at each doping and temperature.", "While one sign of carrier conducts, the coefficient depends on how the relaxation time changes with energy, and not on its length. The second set of values has scattering in proportion to the density of states, which in doped crystals missed measurements by more, nearly always falling short, and sometimes had the wrong sign.", "The highest power factor is sought among the dopings of 10¹⁷ to 10²¹ per cm³ that give the coefficient the carriers' own sign, and leave the Fermi level within 0.5 eV of the gap.", "Doping only moves the Fermi level in the static crystal's bands, which is crude at 10²¹ per cm³. Phonon drag and polarons are left out, and whether the crystal can be so doped or so heated isn't calculated.", "The remaining notes are on the crystal's structure and ground state.", "The gap in r²SCAN+rVV10 is typically 20 to 30% too narrow, by our tests."], "caution": "Some of these results are doubtful; see the notes after them.", "values": {"net_doping_per_cm3": [1e+18, 1e+19, 1e+20, 1e+21], "seebeck_coefficient_microvolt_per_K": {"300 K": [-230, -80, -21, null], "600 K": [-320, -143, -43, null], "900 K": [-375, -190, -64, null]}, "seebeck_coefficient_with_scattering_by_density_of_states_microvolt_per_K": {"300 K": [-182, -47, -6, null], "600 K": [-265, -95, -12, null], "900 K": [-316, -134, -21, null]}, "seebeck_coefficient_by_axis_microvolt_per_K": {"best conducting": {"300 K": [-230, -80, -22, null], "600 K": [-320, -143, -43, null], "900 K": [-376, -190, -65, null]}, "second": {"300 K": [-230, -80, -21, null], "600 K": [-319, -142, -43, null], "900 K": [-375, -189, -64, null]}, "third": {"300 K": [-230, -80, -21, null], "600 K": [-320, -143, -43, null], "900 K": [-375, -190, -64, null]}}, "conductivity_over_relaxation_time_1e18_per_ohm_m_s": {"300 K": [0.21, 2.0, 14, null], "600 K": [0.2, 1.9, 14, null], "900 K": [0.19, 1.8, 14, null]}, "conductivity_over_relaxation_time_by_axis_1e18_per_ohm_m_s": {"best conducting": {"300 K": [0.22, 2.0, 14, null], "600 K": [0.2, 1.9, 14, null], "900 K": [0.19, 1.8, 14, null]}, "second": {"300 K": [0.22, 2.0, 14, null], "600 K": [0.2, 1.9, 14, null], "900 K": [0.19, 1.8, 14, null]}, "third": {"300 K": [0.21, 1.9, 14, null], "600 K": [0.2, 1.9, 14, null], "900 K": [0.18, 1.8, 13, null]}}, "undoped_seebeck_coefficient_microvolt_per_K": {"900 K": -706}, "undoped_seebeck_coefficient_with_scattering_by_density_of_states_microvolt_per_K": {"900 K": -982}, "undoped_seebeck_coefficient_by_axis_microvolt_per_K": {"best conducting": {"900 K": -643}, "second": {"900 K": -735}, "third": {"900 K": -744}}, "undoped_conductivity_over_relaxation_time_1e18_per_ohm_m_s": {"900 K": 7.7e-05}, "undoped_conductivity_over_relaxation_time_by_axis_1e18_per_ohm_m_s": {"best conducting": {"900 K": 7.9e-05}, "second": {"900 K": 7.7e-05}, "third": {"900 K": 7.5e-05}}, "undoped_carriers_of_each_sign_per_cm3": {"900 K": 350000000000000.0}, "fermi_level_above_the_conduction_band_bottom_eV": {"300 K": [0.01, 0.12, 0.49, null], "600 K": [-0.06, 0.1, 0.48, null], "900 K": [-0.14, 0.07, 0.47, null]}, "conductivity_mass_in_electron_masses": {"300 K": [0.13, 0.14, 0.2, null], "600 K": [0.14, 0.15, 0.2, null], "900 K": [0.15, 0.16, 0.21, null]}, "seebeck_mass_in_electron_masses": {"300 K": [0.12, 0.13, 0.15, null], "600 K": [0.13, 0.13, 0.16, null], "900 K": [0.13, 0.14, 0.16, null]}, "highest_power_factor_over_relaxation_time_1e10_W_per_m_K2_s": {"300 K": 1.4, "600 K": 3.8, "900 K": 6.9}, "doping_at_that_power_factor_per_cm3": {"300 K": 4e+18, "600 K": 1e+19, "900 K": 2e+19}, "seebeck_coefficient_at_that_power_factor_microvolt_per_K": {"300 K": -133, "600 K": -135, "900 K": -135}, "gap_of_these_bands_eV": 1.75}, "structure": {"cell": {"a": 13.726, "b": 4.123, "c": 7.23, "beta": 99.62}, "sites": [["Cd", "2a", 0, 0, 0], ["Cd", "2a", 0.2438, 0, 0.7335], ["Zn", "2a", 0.4926, 0, 0.484], ["Zn", "2a", 0.7485, 0, 0.2447], ["Se", "2a", 0.1949, 0, 0.0709], ["Se", "2a", 0.4381, 0, 0.7878], ["Se", "2a", 0.6731, 0, 0.5285], ["Se", "2a", 0.9295, 0, 0.3179]], "relaxed_in": "r²SCAN+rVV10", "starting_structure": "a calculated one from the Alexandria database"}, "ground_state": {"method": "r²SCAN+rVV10", "program": "dft", "energy_above_hull_meV_per_atom": 10, "magnetic_order": "none"}, "notes_on_the_results": {"notes": ["The bands are r²SCAN's, corrected by a fit to HSE06's own levels at 38 k-points. Near the edges the fit misses a point that is left out of it by about 2 meV, on average.", "The bands have a gap of 1.75 eV, against a gap of 1.26 eV in r²SCAN with spin–orbit coupling.", "Within 0.3 eV of their bottom, the conduction bands have minima at Γ (one valley).", "The undoped values hang on the gap, and the coefficient above all on the assumption that electrons and holes have the same relaxation time. At 900 K they hold only for a perfect crystal, since a real one's defects can outnumber so few carriers. At 900 K the coefficient can be tens of μV/K off, since the sums count no state over 18 kT from the Fermi level. At 300 and 600 K the gap is too wide for the sums to give them.", "A null Seebeck coefficient at one doping is where the Fermi level would lie over 0.5 eV beyond the gap, which wasn't calculated.", "The remaining notes are on the crystal's structure and ground state.", "Another structure of this formula, one built by analogy in space group I-42d, lies 5 meV per atom below the crystal."], "on_the_method": {"known_error": "In our only tests with gaps over 1 eV in r²SCAN, on three oxides and TiCoSb, whose gaps reach 2.2 eV, it fell short of all 14 measured coefficients, typically by a third."}}, "run_times": {"this_property": ["r²SCAN single point, 2 runs (8 atoms): 9 s (48 k-points) and 24 s (200 k-points) on 4 vCPUs (AMD EPYC).", "r²SCAN single point with band energies, 2 runs (8 atoms, 48 k-points): 8 s (bands at 5 k-points) and 26 s (bands at 108 k-points) on 4 vCPUs (AMD EPYC).", "r²SCAN+SOC single point with band energies, 7 runs (8 atoms, 48 k-points): from 14 s (bands at 7 k-points) to 53 s (bands at 114 k-points) on 16 vCPUs (AMD EPYC), summing to 3.4 min.", "Gaussian-process model of a hybrid's correction to the bands, 3 runs: 1 to 2 s each on 4 vCPUs (Intel Xeon), summing to 4 s.", "HSE06+SOC single point with band energies, 2 runs (8 atoms, 16 k-points, light settings): 3.2 min (bands at 13 k-points) and 4.3 min (bands at 18 k-points) on 16 vCPUs (AMD EPYC).", "BoltzTraP2, band interpolation and Boltzmann transport (8 atoms, 12 bands, 269 irreducible k-points): 18 s on 4 vCPUs (Intel Xeon).", "BoltzTraP2, band interpolation and search for valleys (8 atoms, 12 bands, 269 irreducible k-points): 14 s on 4 vCPUs (Intel Xeon).", "Together these used 3.0 vCPU-hours."]}}